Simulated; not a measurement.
{"formula": "Gd2Mo2O7", "space_group": "I4_1/a", "property": "a calculation that gave no result", "of": {"calculation": "a search for hops corrected by DFT", "settings": {"ion": "Gd", "by": "vacancy", "directions": 1}}, "method": {"name": "a search for hops corrected by DFT, for the crystal as relaxed in r²SCAN+U (U = 2.7 eV on Mo)", "program": "UPET 0.3.1, and the DFT code"}, "notes": ["The remaining notes are on the crystal's structure and ground state.", "The gap in r²SCAN+U may be too narrow, but a U on Mo or W can also open a gap in a crystal that is really a metal.", "r²SCAN+U can choose the wrong magnetic order, or give one to a crystal that really has none.", "With a U, an order of the d orbitals can distort a crystal far more than it really does."], "caution": "The crystal's structure or ground state is in some doubt; see the notes after the results.", "structure": {"origin_choice": 2, "cell": {"a": 7.346, "c": 10.361}, "sites": [["Gd", "8c", 0, 0, 0], ["Mo", "8d", 0, 0, 0.5], ["O", "4a", 0, 0.25, 0.125], ["O", "8e", 0, 0.25, 0.4153], ["O", "16f", 0.2086, 0.0366, 0.6328]], "relaxed_in": "r²SCAN+U (U = 2.7 eV on Mo)", "starting_structure": "a calculated one from the Materials Project"}, "ground_state": {"method": "r²SCAN+U", "program": "dft", "energy_above_hull_meV_per_atom": 0, "magnetic_order": "ferromagnetic"}, "notes_on_the_results": {"notes": ["No barrier is given for Gd by vacancies, since DFT didn't settle the saddle in 10 steps from the learned potential's structure. The search ran in the learned potential PET-OMat, in a supercell of 88 atoms that repeats every 10.4 Å, with the crystal's lattice held. The vacancy is made by removing Gd³⁺, against a uniform background charge. A real vacancy may take a lower charge than that. Energies are counted from the vacancy's lowest form, and the potential's values, with the same correction for the cell's size, are in brackets. Those come from structures that the potential relaxed and DFT didn't. The hops calculated in r²SCAN+U are one of 3.67 Å along a, with its saddle at 2.58 eV (2.86); one of 3.67 Å along ⟨111⟩, at 2.88 eV (2.62). DFT's steps broke off before they had settled the saddle at 2.58 eV, so that energy is only the last step's, and is no result. The potential's own energies, on structures that it relaxed and DFT didn't, give 2.62 eV. Taken as they stand, DFT's give a path along a, or along a like direction in a separate row at 2.58 eV, which includes −0.02 eV for the cell's size, from structures that the potential relaxed and DFT didn't. That figure comes from a run that broke down, so it is no result. For such a defect a potential can be much farther from DFT than for a simple ion in a salt. In the supercell the potential has 2.70 eV for the saddle that limits its own easiest path, and on the same structures, with no atom moved, a second potential, MACE-MPA-0, has 2.44 eV.", "The remaining notes are on the crystal's structure and ground state.", "The crystal's relaxation began in space group Fd-3m with 22 atoms in the primitive cell, and didn't keep that symmetry.", "One compound that might be among its lowest competing phases, Gd₄Mo₄O₁₁ (from the Materials Project, space group Pbam, with 76 atoms in its primitive cell), went uncalculated, so the energy above the hull may be too low."]}, "run_times": {"this_calculation": ["The learned potential PET-OMat, relaxations and nudged elastic bands for a vacancy's hops (87 atoms, at least 2 paths, minima and saddles relaxed again with 175 atoms): 3.0 min on 16 vCPUs (AMD EPYC).", "The learned potential PET-OMat, finite-difference Hessian to precondition DFT's steps, 3 runs (87 atoms): 68 to 83 s each on 4 vCPUs (AMD EPYC), summing to 3.7 min.", "r²SCAN+U single point, 25 runs (87 atoms, 9 k-points, spin-polarised, charged cell): 3.2 to 15 min each on 16 vCPUs, summing to 3.4 h.", "r²SCAN+U single point, 4 runs (87 atoms, 9 k-points, spin-polarised, charged cell): 19 to 66 min each on 32 vCPUs, summing to 2.2 h.", "r²SCAN+U single point, with its SCF unconverged (87 atoms, 9 k-points, spin-polarised, charged cell): 16 min on 16 vCPUs (AMD EPYC).", "Together these used 129 vCPU-hours."]}}